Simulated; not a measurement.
{"material": "perovskite BaTiO₃ with 1 Ca for Ba and 1 Zr for Ti in 8 formula units, with its cations in a quasi-random order, stress-free", "wanted": "its permittivity, soft modes and gap, as a capacitor's dielectric", "series": ["perovskite ATiO₃ with 1 Ca for A and 1 Zr for Ti in 8 formula units, with its cations in a quasi-random order, stress-free: A changes", "perovskite BaTiO₃ with 1 M for Ba and 1 Zr for Ti in 8 formula units, with its cations in a quasi-random order, stress-free: M changes", "perovskite BaTiO₃ with n times 1 Ca for Ba and 1 Zr for Ti, with its cations in a quasi-random order, stress-free: the share changes", "perovskite BaTiO₃ with 1 Ca for Ba and 1 M for Ti in 8 formula units, with its cations in a quasi-random order, stress-free: M changes", "perovskite BaTiO₃ with 1 Ca for Ba in 8 formula units, made neutral, with its cations in a quasi-random order, stress-free: what makes it neutral changes"], "method": "Plane-wave PAW DFT in VASP 6.6.1 (a patched build, r10), at 0 K and without spin, in a neutral periodic cell, Ba₇CaTi₇ZrO₂₄. It has a cutoff of 600 eV, mostly the GW potentials, a correction for Pulay stress, and 8 k-points, moved a quarter of a step off Γ. Its cations' order is the one in that cell whose pair correlations are nearest to a random alloy's. The learned potential PET-MAD searched for distortions from 34 shaken starts, and PBEsol relaxed its lowest 3 minima and went on from the lowest. Each functional relaxed the atoms and the lattice itself, and went on downhill wherever a vibration at Γ was unstable, alone or with a strain, whose stiffness was taken from the learned potential. So only distortions with this cell's period were tried. PBEsol then relaxed the cell again from forms in which some or all of its oppositely polarised chains of octahedra were made parallel, and from the forms into which a field of 1 MV/cm, in any functional, had switched it while storing under a quarter of its work. The forms that the field gave in r²SCAN+rVV10 were also relaxed in their own functional. The other functionals relaxed PBEsol's lowest too, and each kept its own lowest. Force constants are by central differences: along all 117 directions in PBEsol, and along the soft and polar ones (13 in r²SCAN+rVV10 and 13 in the LDA) in the others, with PBEsol's between the rest. Optical permittivities and Born charges are by perturbation theory, which VASP doesn't have for meta-GGAs. So each permittivity that is labelled r²SCAN+rVV10 has that functional's structure and forces, but PBEsol's optical part and Born charges on that structure. For fields of 1 MV/cm, the atoms are relaxed at fixed strain under the field's forces on their zero-field Born charges, with the symmetry that the field leaves. Gaps are on a finer mesh through Γ. A hybrid's is for the r²SCAN+rVV10 structure, as PBEsol's gap there plus the hybrid's change from it on a coarse mesh. The dielectric-dependent hybrid is PBE0 with its share of exact exchange set to 1 over PBEsol's mean optical permittivity there.", "definitions": "Permittivities are relative and at fixed strain, for one domain with classical ions at 0 K, and have no part from moving walls, hopping defects or carriers. a, b and c are the conventional axes of the ideal perovskite structure, as this cell deforms them. Where it shears them, values along a, b and c are along the three perpendicular directions that lie nearest to them. A mean is a third of the trace. A numerical range is for every force constant being 0.1 eV/Å² stiffer or softer, and a permittivity is given as over a value where a direction that carries a dipole is too flat to resolve. The permittivity between two fields is the change in electric displacement over the change in field, each applied to the relaxed cell. An axis's soft mode is the lowest transverse vibration that gives at least a tenth of the ions' permittivity along it, or else the one that gives most. Where several give about a tenth, a slight change in the forces can change which that is. A negative frequency is an imaginary one. A polar distortion is one that allows a polarisation which the ions on their ideal sites wouldn't, and may be only a dopant's off-centring. Shifts are from the nearest ideal sites, less the anions' mean shift. Their polarisation has no part from the electrons, and includes that of the atoms that move around a dopant or vacancy, which isn't ferroelectricity. Space groups hold within 0.012 Å, and coordinations are Hoppe's effective ones. A cell's framework is the bonds of the cations on Ti's sites, up to 1.3 times each one's mean length. The cell counts as its phase while it keeps most of the ideal framework's bonds, gains few others, and keeps roughly its shape, so it may be tilted, distorted, or rebuilt around a dopant.", "known_errors": ["Against measurements, where the first method is judged by marks that were set beforehand. In these checks alone, a cell with any polar distortion counts as having a 1/ε of 0, since none of the measured crystals is ferroelectric.", "1/ε of titanates and KTaO₃ at room temperature, in r²SCAN+rVV10, PBEsol and the LDA: 5 values are off by a mean 46%, 61% and 32%, or with signs −43%, −61% and −12% (mark 20%). That misses. Scored again afterwards, with each polar cell's own permittivity: 5 values are off by a mean 36%, 42% and 32%, or with signs −33%, −41% and −12%.", "1/ε of rutile, titanates and BaZrO₃ under 50 K, in r²SCAN+rVV10, PBEsol and the LDA: 6 values are off by a mean 32%, 49% and 31%, or with signs −27%, −49% and −2.7% (mark 20%). That misses.", "1/ε between undoped oxides or their axes, in r²SCAN+rVV10, PBEsol and the LDA: 20 changes are off by 23%, 24% and 26% of their mean size (mark 50%); the sign is right in 20, 20 and 20 of 20 (mark 80%). That passes. Scored again afterwards, with each polar cell's own permittivity: 20 changes are off by 24%, 26% and 26% of their mean size; the sign is right in 20, 19 and 20 of 20.", "1/ε with doping or alloying, in rutile, perovskites and MgO, where Al in rutile has only a sign, in r²SCAN+rVV10, PBEsol and the LDA: 7 changes are off by 132%, 122% and 136% of their mean size (mark 50%); the sign is right in 8, 5 and 7 of 10 (mark 80%). That misses. Scored again afterwards, with each polar cell's own permittivity: 7 changes are off by 62%, 72% and 63% of their mean size; the sign is right in 8, 6 and 7 of 10.", "Whether a crystal, alloy or strained film is ferroelectric when cold, in r²SCAN+rVV10, PBEsol and the LDA: it's right in 17, 15 and 17 of 19 (mark 80%). That passes.", "SrTiO₃'s permittivity between ±1 MV/cm at room temperature, from a fit that is probably extrapolated, and which of two directions in rutile a field lowers more, in r²SCAN+rVV10, PBEsol and the LDA: 1 value is off by 39%, 54% and 17%, or with signs 39%, 54% and 17% (mark 30%); the sign is right in 1, 1 and 1 of 1 (mark 100%). That misses.", "Undoped oxides' soft modes at room temperature, in r²SCAN+rVV10, PBEsol and the LDA: 11 values are off by a mean 17%, 27% and 15%, or with signs −14%, −27% and −9% (mark 15%). That misses.", "Undoped oxides' lattice constants at room temperature, in r²SCAN+rVV10, PBEsol and the LDA: 12 values are off by a mean 0.2%, 0.3% and 1.2%, or with signs −0.2%, −0.3% and −1.2% (mark 0.5%). That passes.", "Undoped oxides' optical permittivity, which for the first method is PBEsol's on its structure, in r²SCAN+rVV10, PBEsol and the LDA: 7 values are off by a mean 15%, 16% and 15%, or with signs 15%, 16% and 15% (mark 10%). That misses.", "Undoped oxides' gaps, mostly optical ones, in HSE06, the dielectric-dependent hybrid, r²SCAN+rVV10, PBEsol and the LDA: 18 values are off by a mean 8%, 6%, 29%, 42% and 40%, or with signs −2.6%, 3.0%, −29%, −42% and −40% (mark 10%); 11 changes are off by 38%, 20%, 38%, 48% and 43% of their mean size (mark 50%); the sign is right in 10, 11, 10, 9 and 10 of 11 (mark 80%). That passes.", "A ferroelectric cell's permittivity is that of one frozen domain. So a dopant or strain that makes it more polar can lower it here, and yet raise it at room temperature, by bringing the Curie point nearer. No such permittivity has a check against measurements.", "A finer k-mesh moved a soft mode's force constant by up to 0.1 eV/Å² in rutile, anatase and SrTiO₃, which is about 3% of a permittivity of 100, and 30% of one of 1,000. Equivalent axes can differ by as much. Four cases were repeated whole on finer meshes, which moved their gaps by under 1%.", "In the first 63 repeats in Quantum ESPRESSO, with other potentials, PBEsol's 1/ε differed by a median 3%. Soft crystals differed more: KTaO₃'s permittivity was about 330 here and 2,500 there, and BaO's 109 and 75.", "A doped cell is one arrangement, and not an average over them. So the arrangement, and the cell's shape, can decide the sign of a change, and of a trend with the share.", "The learned potential slightly favours polar forms. Of the first 135 cells that were searched again from another seed, two ended lower, by 1 and 4 meV per formula unit. "], "doubts": ["Some of these results are doubtful; see the notes after them."], "static_permittivity_along_a_b_c": {"r²SCAN+rVV10": [49.5, 49.5, 49.5], "PBEsol": [58.4, 58.4, 58.4], "LDA": [74.0, 74.0, 74.0]}, "mean_static_permittivity": {"r²SCAN+rVV10": 49.5, "PBEsol": 58.4, "LDA": 74.0}, "principal_static_permittivities": {"r²SCAN+rVV10": [30.2, 59.1, 59.1], "PBEsol": [32.2, 71.5, 71.5], "LDA": [37.1, 92.4, 92.4]}, "optical_permittivity_along_a_b_c": {"PBEsol on the r²SCAN+rVV10 structure": [5.69, 5.69, 5.69], "PBEsol": [5.71, 5.71, 5.71], "LDA": [5.86, 5.86, 5.86]}, "along c (the most polarisable axis in PBEsol)": {"static_permittivity's_numerical_range": {"r²SCAN+rVV10": [47.4, 52.0], "PBEsol": [54.4, 64.4], "LDA": [67.1, 85.5]}, "permittivity_between_fields_of_±1_MV_per_cm": {"r²SCAN+rVV10": 51.8, "PBEsol": 60.6, "LDA": 102}, "polarisation_gained_in_each_field_uC_per_cm2": {"r²SCAN+rVV10": [3.95, 5.04], "PBEsol": [4.6, 5.95], "LDA": [5.45, 12.37]}, "energy_stored_in_each_field_J_per_cm3": {"r²SCAN+rVV10": [1.93, 2.69], "PBEsol": [2.22, 3.17], "LDA": [2.57, 8.09]}}, "soft_mode_along_a_b_c_per_cm": {"r²SCAN+rVV10": [74, 74, 74], "PBEsol": [59, 59, 59], "LDA": [54, 54, 54]}, "its_share_of_the_ions'_permittivity": {"r²SCAN+rVV10": [0.23, 0.23, 0.23], "PBEsol": [0.31, 0.31, 0.31], "LDA": [0.39, 0.39, 0.39]}, "the_cell's_lowest_and_highest_optical_vibration_per_cm": {"PBEsol": [59, 798]}, "gap_eV": {"r²SCAN+rVV10": 2.85, "PBEsol": 2.44, "LDA": 2.3, "HSE06": 3.99, "dielectric-dependent hybrid": 4.06}, "dielectric-dependent_hybrid's_share_of_exact_exchange": 0.176, "space_group": {"r²SCAN+rVV10": "R3m, whose arrangement is itself polar", "PBEsol": "R3m, whose arrangement is itself polar", "LDA": "R3m, whose arrangement is itself polar"}, "a_b_c_A": {"r²SCAN+rVV10": [4.017, 4.017, 4.017], "PBEsol": [4.004, 4.004, 4.004], "LDA": [3.965, 3.965, 3.965]}, "angles_deg": {"r²SCAN+rVV10": [89.8, 90.2, 90.2], "PBEsol": [89.8, 90.2, 90.2], "LDA": [89.8, 90.2, 90.2]}, "volume_per_formula_unit_A3": {"r²SCAN+rVV10": 64.81, "PBEsol": 64.21, "LDA": 62.33}, "mean_polar_shift_of_Ti_along_a_b_c_A": {"r²SCAN+rVV10": [-0.108, 0.108, 0.108], "PBEsol": [-0.108, 0.108, 0.108], "LDA": [-0.093, 0.093, 0.093]}, "polarisation_of_the_ions'_shifts_by_formal_charges_uC_per_cm2": {"r²SCAN+rVV10": 23.8, "PBEsol": 24.5, "LDA": 21.9}, "mean_angle_at_the_anions_that_join_octahedra_deg": {"r²SCAN+rVV10": 172.3, "PBEsol": 172.1, "LDA": 173.0}, "what_explains_them_in_r²SCAN+rVV10": {"by_element": {"Ba": {"mean_bond_A": 2.843, "shortest_bond_A": 2.751, "coordination": 11.9, "largest_shift_A": 0.11, "mean_PBEsol_born_charge_along_a_b_c_e": [2.79, 2.79, 2.79]}, "Ca": {"mean_bond_A": 2.659, "shortest_bond_A": 2.465, "coordination": 8.8, "largest_shift_A": 0.4, "mean_PBEsol_born_charge_along_a_b_c_e": [2.58, 2.58, 2.58]}, "Ti": {"mean_bond_A": 1.94, "shortest_bond_A": 1.853, "coordination": 5.1, "largest_shift_A": 0.22, "mean_PBEsol_born_charge_along_a_b_c_e": [6.01, 6.01, 6.01]}, "Zr": {"mean_bond_A": 2.084, "shortest_bond_A": 2.056, "coordination": 6.0, "largest_shift_A": 0.08, "mean_PBEsol_born_charge_along_a_b_c_e": [6.67, 6.67, 6.67]}, "O": {"largest_shift_A": 0.09, "mean_PBEsol_born_charge_along_a_b_c_e": [-2.95, -2.95, -2.95]}}, "framework's_bonds": {"ideal": 48, "lost": 0, "new": 0}, "valence_edge": {"over_the_mean_potential_at_the_oxygen_cores_eV": 122.05, "elements'_shares": {"O": 0.99}}, "conduction_edge": {"over_the_mean_potential_at_the_oxygen_cores_eV": 124.9, "elements'_shares": {"Ti": 0.87, "O": 0.1}}}, "changes": {"from": "perovskite BaTiO₃, stress-free", "1000 over the mean static permittivity": {"r²SCAN+rVV10": -0.3, "PBEsol": -0.8, "LDA": 2.3, "methods_agree_on_the_sign": "no"}, "the permittivity between fields of ±1 MV/cm along the most polarisable axis": {"r²SCAN+rVV10": -1.6, "PBEsol": -5.8, "LDA": -157.0, "methods_agree_on_the_sign": "too close to tell"}, "the gap, in eV": {"r²SCAN+rVV10": 0.1, "PBEsol": 0.12, "LDA": 0.17, "HSE06": 0.12, "dielectric-dependent hybrid": 0.18, "methods_agree_on_the_sign": "yes"}}, "r²SCAN+rVV10_structure": {"cell_A": [[8.034, -0.016, -0.016], [-0.015, 8.034, 0.016], [-0.015, 0.015, 8.034]], "fractional_positions": {"Ba": "0.9957 0.0043 0.0022; 0.9952 0.5006 0.0006; 0.9957 0.5022 0.5043; 0.4994 0.0048 0.0006; 0.4978 0.0043 0.5043; 0.4991 0.5009 0.0009; 0.4994 0.5006 0.5048", "Ca": "0.9757 0.0243 0.5243", "Ti": "0.2349 0.2470 0.2651; 0.2393 0.2586 0.7586; 0.2349 0.7651 0.7470; 0.7414 0.2586 0.2607; 0.7421 0.2579 0.7579; 0.7530 0.7651 0.2651; 0.7414 0.7607 0.7586", "Zr": "0.2488 0.7512 0.2512", "O": "0.2497 0.2463 0.9896; 0.0046 0.2429 0.2524; 0.2547 0.0070 0.2453; 0.2476 0.2429 0.4954; 0.0039 0.2400 0.7400; 0.2476 0.9954 0.7429; 0.2528 0.7472 0.9876; 0.9930 0.7453 0.2453; 0.2528 0.4876 0.2472; 0.2547 0.7453 0.5070; 0.0046 0.7524 0.7429; 0.2497 0.4896 0.7463; 0.7541 0.2459 0.9923; 0.5104 0.2463 0.2503; 0.7571 0.9954 0.2524; 0.7600 0.2400 0.4961; 0.5077 0.2459 0.7459; 0.7600 0.9961 0.7400; 0.7537 0.7503 0.9896; 0.5124 0.7472 0.2472; 0.7537 0.4896 0.2503; 0.7571 0.7524 0.4954; 0.5104 0.7503 0.7463; 0.7541 0.4923 0.7459"}}, "notes_on_the_results": {"doubts": ["In the LDA a field of 1 MV/cm polarises it over 50% more than its static permittivity would, so it's probably driven into or near another form, and may not come back.", "In r²SCAN+rVV10, PBEsol and the LDA the cell is polar, so its permittivity may be a frozen ferroelectric's, and far from that at room temperature."]}, "run_times": ["a search with the learned potential PET-MAD, 3 runs (20 to 40 atoms): 64 to 358 s each on 16 vCPUs (AMD EPYC).", "PBEsol relaxation in VASP, 12 runs (40 atoms): 433 to 1,290 s each on 32 vCPUs (AMD EPYC, Intel Xeon).", "PBEsol forces on displaced atoms in VASP, 16 runs (40 atoms): 1,184 to 2,735 s each on 32 vCPUs (AMD EPYC, Intel Xeon).", "r²SCAN+rVV10 relaxation in VASP, 10 runs (40 atoms): 987 to 3,278 s each on 32 vCPUs (AMD EPYC, Intel Xeon).", "PBEsol permittivity and Born charges by perturbation theory in VASP, 4 runs (40 atoms): 1,998 to 4,640 s each on 32 vCPUs (AMD EPYC, Intel Xeon).", "r²SCAN+rVV10 forces on displaced atoms in VASP, 8 runs (40 atoms): 1,333 to 2,154 s each on 32 vCPUs (AMD EPYC, Intel Xeon).", "r²SCAN+rVV10 relaxation under constant forces in VASP, 14 runs (40 atoms): 781 to 2,253 s each on 32 vCPUs (AMD EPYC, Intel Xeon).", "PBEsol relaxation under constant forces in VASP, 6 runs (40 atoms): 291 to 1,305 s each on 32 vCPUs (AMD EPYC, Intel Xeon).", "LDA relaxation in VASP, 2 runs (40 atoms): 333 to 1,114 s each on 32 vCPUs (Intel Xeon).", "LDA forces on displaced atoms in VASP, 3 runs (40 atoms): 368 to 1,278 s each on 32 vCPUs (AMD EPYC).", "LDA permittivity and Born charges by perturbation theory in VASP, 2 runs (40 atoms): 1,411 to 2,066 s each on 32 vCPUs (AMD EPYC).", "LDA relaxation under constant forces in VASP, 4 runs (40 atoms): 346 to 1,002 s each on 32 vCPUs (AMD EPYC, Intel Xeon).", "r²SCAN+rVV10 levels on a fine mesh in VASP (40 atoms): 1,089 s on 32 vCPUs (AMD EPYC).", "PBEsol levels on a fine mesh in VASP, 2 runs (40 atoms): 405 to 719 s each on 32 vCPUs (AMD EPYC, Intel Xeon).", "LDA levels on a fine mesh in VASP (40 atoms): 682 s on 32 vCPUs (AMD EPYC).", "HSE06 single point in VASP, 3 runs (20 to 40 atoms): 410 to 862 s each on 32 vCPUs (AMD EPYC).", "dielectric-dependent hybrid single point in VASP (40 atoms): 751 s on 32 vCPUs (AMD EPYC).", "PBEsol relaxation in VASP, 6 runs (20 atoms): 86 to 265 s each on 16 vCPUs (AMD EPYC, Intel Xeon).", "PBEsol forces on displaced atoms in VASP, 4 runs (20 atoms): 560 to 845 s each on 16 vCPUs (AMD EPYC).", "r²SCAN+rVV10 relaxation in VASP, 2 runs (20 atoms): 628 to 686 s each on 16 vCPUs (AMD EPYC).", "PBEsol permittivity and Born charges by perturbation theory in VASP, 2 runs (20 atoms): 764 to 1,120 s each on 16 vCPUs (AMD EPYC, Intel Xeon).", "r²SCAN+rVV10 forces on displaced atoms in VASP, 4 runs (20 atoms): 710 to 871 s each on 16 vCPUs (AMD EPYC).", "LDA relaxation in VASP, 2 runs (20 atoms): 154 to 174 s each on 16 vCPUs (AMD EPYC, Intel Xeon).", "LDA forces on displaced atoms in VASP, 2 runs (20 atoms): 442 to 547 s each on 16 vCPUs (AMD EPYC).", "PBEsol levels on a fine mesh in VASP, 2 runs (20 atoms): 126 to 291 s each on 16 vCPUs (AMD EPYC)."]}